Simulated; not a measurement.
{"formula": "Sc3CrO6", "space_group": "R-3", "property": "the optical frequencies, with the atoms that move in each", "method": {"name": "lattice dynamics at Γ, starting from the crystal as relaxed in B3LYP", "program": "our DFT code", "run_in": "B3LYP", "as_run": ["Our DFT code calculated the vibrations at Γ by perturbation theory in B3LYP, for the relaxed crystal, in its magnetic order and averaged over that order's domains. The force constants come from a coarser k-mesh than usual, on which soft polar vibrations come out too soft."], "in_general": "The harmonic frequencies at the zone centre of the primitive cell are calculated in the ground state's own method and magnetic order, for a metal or an insulator. They leave out the longitudinal shift, anharmonicity and the rest of the zone, so they can't show that a crystal is stable. Against 15 or more crystals' measurements, r²SCAN's and HSE06's highest frequency was typically 2 or 3% off, more if soft. Our DFT code gives the force constants, or VASP the forces on displaced atoms, from which our own scripts take them. The scripts impose the crystal's symmetry and the acoustic sum rule, and find the modes."}, "notes": ["Our DFT code calculated the vibrations at Γ by perturbation theory in B3LYP, for the relaxed crystal, in its magnetic order and averaged over that order's domains. The force constants come from a coarser k-mesh than usual, on which soft polar vibrations come out too soft."], "structure": {"cell": {"a": 8.821, "c": 10.293}, "sites": [["Sc", "18f", 0.0424, 0.2669, 0.2054], ["Cr", "3a", 0, 0, 0], ["Cr", "3b", 0, 0, 0.5], ["O", "18f", 0.0256, 0.2091, 0.4011], ["O", "18f", 0.027, 0.1864, 0.8783]], "relaxed_in": "B3LYP", "starting_structure": "a calculated one from the Alexandria database"}, "values": {"lowest_optical_vibration_at_Γ_in_cm⁻¹": 170, "highest_vibration_at_Γ_without_the_longitudinal_shift_in_cm⁻¹": 693}, "notes_on_the_results": {"notes": ["Optical vibrations at Γ in cm⁻¹, each with the element that has the largest share of its kinetic energy: 170 (×2, 60% Sc), 178 (55% Sc), 216 (93% Sc), 222 (×2, 42% Sc), 236 (×2, 93% Sc), 243 (65% Sc), 252 (95% Sc), 271 (×2, 56% O), 282 (59% Cr), 308 (×2, 49% O), 312 (65% O), 313 (×2, 61% O), 321 (×2, 44% Sc), 339 (57% O), 345 (71% O), 362 (×2, 56% O), 363 (×2, 70% O), 374 (90% O), 387 (×2, 70% Sc), 396 (×2, 61% O), 397 (88% O), 397 (69% O), 410 (61% O), 414 (×2, 84% O), 428 (×2, 63% O), 436 (88% O), 440 (96% O), 458 (×2, 75% O), 463 (63% O), 502 (×2, 96% O), 522 (×2, 92% O), 529 (75% O), 559 (×2, 99% O), 593 (96% O), 630 (×2, 90% O), 631 (×2, 96% O), 659 (97% O), 693 (97% O). In a polar crystal these are the transverse frequencies.", "Each element's frequency in cm⁻¹, if one of its atoms moved in every primitive cell, all in step, with the other atoms held, as a root mean square over sites and directions: Sc 303, Cr 336 and O 459. The root mean square of all the frequencies at Γ, with the three acoustic ones as zero, is 407 cm⁻¹."]}, "run_times": {"this_calculation": ["Our DFT code, B3LYP DFPT Γ-point phonons with their ground state (40 atoms, 2×2×2 k-mesh, spin-polarised): 2.7 h on 32 vCPUs (AMD EPYC)."]}}